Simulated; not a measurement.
{"formula": "Ag3InTiTe4", "space_group": "P-43m", "property": "spin–orbit splittings at the band edges", "method": {"name": "r²SCAN with spin–orbit coupling", "program": "dft", "known_error": "In our tests on 11 semiconductors with no atom heavier than tellurium, r²SCAN's split-off energies were typically 5% under the measured ones (in Carrier and Wei, arXiv:cond-mat/0403409), while its gaps are usually too narrow, and its spin splittings have had only one test against measurement (Sakano et al., arXiv:1205.3005)."}, "notes": ["The bands, and so the gap, were made self-consistent with spin–orbit coupling, with no atom moved.", "Coordinates of k are in the reciprocal axes of the conventional cell.", "The remaining notes are on the crystal's structure and ground state.", "r²SCAN+rVV10 puts Cu's and Ag's filled d levels too high, so such a compound's gap is typically 0.6 to 1.1 eV too narrow, and can close.", "With spin–orbit coupling a gap in r²SCAN+rVV10 is usually too narrow, so it needn't be nearer the real one than the gap without."], "structure": {"cell": {"a": 6.628}, "sites": [["Ag", "3c", 0, 0.5, 0.5], ["In", "1a", 0, 0, 0], ["Ti", "1b", 0.5, 0.5, 0.5], ["Te", "4e", 0.2698, 0.2698, 0.2698]], "relaxed_in": "r²SCAN+rVV10", "starting_structure": "a calculated one from the Open Quantum Materials Database"}, "values": {"r²SCAN_gap_without_the_coupling_eV": 1.33, "r²SCAN_gap_with_the_coupling_eV": 1.21, "valence_top_at": "near k = (0.5, 0.49, 0.49)", "conduction_bottom_at": "near k = (0.5, 0.12, 0)", "valence_split_off_energy_eV": 0.22, "valence_spin_splitting_meV": 2, "conduction_spin_splitting_meV": 49, "conduction_spin_splitting_coefficient_α_eV_Å": 0.26}, "ground_state": {"method": "r²SCAN+rVV10", "program": "dft", "energy_above_hull_meV_per_atom": 150, "magnetic_order": "none"}, "notes_on_the_results": {"notes": ["Without the coupling, the valence edge at R is a threefold level. With it, the edge there is fourfold, counting spins, and a twofold level lies 219 meV lower, which is the split-off energy.", "Without the coupling, the conduction edge isn't a threefold level that lies clear of the other bands, so it gets no split-off energy.", "Spins at the valence edge: the band's two branches lie 2.3 meV apart. The edge lies 0.014 Å⁻¹ from R, where time reversal makes them meet, and 1.7 meV higher than the band there. At R the level is fourfold, or nearly, so no one linear coefficient describes it. In the directions that were tried, a step of 0.004 Å⁻¹ parts the two levels nearest the gap as an α of up to 0.08 eV Å would, which doesn't count.", "Spins at the conduction edge: the band's two branches lie 49 meV apart. The edge lies 0.118 Å⁻¹ from X, where time reversal makes them meet, and 23 meV lower than the band there. Near X they part by 2αk, with a linear coefficient α of 0.26 eV Å across [1 0 0] and next to nothing along it. The spins turn the opposite way to k as k goes round the point, in Dresselhaus's pattern. Their component along any one axis makes up at most 50% of their squared length, with each direction of k weighted by its splitting squared. The points that are equivalent to it, or nearly, have other axes, and over them all the share is 33%. Rashba's pattern makes up 0% of the spins' squared length, with the same weights."]}, "run_times": {"this_property": ["r²SCAN single point, 2 runs (9 atoms): 6 s (32 k-points) and 15 s (128 k-points) on 4 vCPUs (AMD EPYC).", "r²SCAN single point with band energies, 4 runs (9 atoms, 32 k-points): from 9 s (bands at 6 k-points) to 15 s (bands at 19 k-points) on 4 vCPUs (AMD EPYC), summing to 49 s.", "r²SCAN+SOC single point with band energies (9 atoms, 32 k-points, with a search for the band edges over many further k-points): 33 s on 16 vCPUs (AMD EPYC).", "Together these used 13 vCPU-minutes."]}}